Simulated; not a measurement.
{"formula": "Fe2Ni9Ir", "space_group": "P4/mmm", "property": "magnetic moments under pressure", "method": {"name": "r²SCAN, from cells of slightly less and more volume with the shape and atoms relaxed, at 0 K", "program": "dft", "known_error": "In our tests of r²SCAN on three strongly magnetic metals, the net moment's fall with pressure was within 12% of the measured one in two of them, but three times too small in YFe₂, and in 29 crystals whose d ln m/d ln V was 1 or more, another meta-GGA found no magnetic order in half, and typically differed by a factor of two in the rest."}, "notes": ["The values leave out spin–orbit coupling.", "The remaining notes are on the crystal's structure and ground state.", "r²SCAN puts the magnetic metals Cr, Fe and Co too low in energy beside many of their compounds, so one that has been made can seem unstable, most of all where that element is among its competing phases.", "The magnetic orders were compared without spin–orbit coupling, which is strong on Ir, and can change which is lowest.", "r²SCAN can give a metal moments that are too large, or that the real one lacks, and can choose the wrong order."], "values": {"log_moment_slope_with_log_volume": 0.61, "hydrostatic_bulk_modulus_GPa": 222}, "structure": {"cell": {"a": 3.542, "c": 10.651}, "sites": [["Fe", "2g", 0, 0, 0.337], ["Ni", "1c", 0.5, 0.5, 0], ["Ni", "2e", 0, 0.5, 0.5], ["Ni", "2h", 0.5, 0.5, 0.3357], ["Ni", "4i", 0, 0.5, 0.1725], ["Ir", "1a", 0, 0, 0]], "relaxed_in": "r²SCAN", "starting_structure": "a calculated one from the Alexandria database"}, "ground_state": {"method": "r²SCAN", "program": "dft", "energy_above_hull_meV_per_atom": 26, "magnetic_order": "ferromagnetic"}, "notes_on_the_results": {"notes": ["With 2% less and more volume (steps of 0.02 in ln V), and the shape and atoms relaxed, in the same magnetic order, the pressure changes by +4.64 and −4.23 GPa, which is a bulk modulus of 222 GPa. Each 1% of volume changes a by 0.34% and c by 0.32%.", "The integral of the spin density's size, which is 1.36 μB per atom, changes by −1.29% when squeezed and by +1.14% when stretched, so d ln m/d ln V is 0.61. The net moment changes by −0.149 and +0.125 μB per formula unit."]}, "run_times": {"this_property": ["r²SCAN relaxation in a fixed cell, 7 runs (12 atoms, 726 k-points, spin-polarised): from 33 s (2 steps) to 81 s (4 steps) on 16 vCPUs (Intel Xeon), summing to 5.6 min."]}}